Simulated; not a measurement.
{"formula": "Li6NiF8", "space_group": "Fm-3m", "property": "orbital make-up of the electronic states", "method": {"name": "r²SCAN+U (U = 2.4 eV on Ni), with Löwdin's projections of the states", "program": "our DFT code", "known_error": "In our tests on eleven compounds of Cr to Ni, VASP's U, which acts on other orbitals than our DFT code's, gave the d states 1 to 9 points more of the valence edge, in one made the lowest empty state another band's, and moved the d states' centre up by up to 0.4 eV and the anion's p down by up to 0.6 in the five where those were compared, while another choice of orbitals often changes a share by 10 to 60% of itself."}, "notes": ["Our DFT code projects the states on free atoms' orbitals, made orthogonal by Löwdin's method, and our own script averages over energy, so counts and shares are approximate.", "A shell's centre is the mean energy of the middle 80% of its filled states, over all its element's atoms, and its marks are the means around their 10% and 90% points. Its count includes its share of the bonds, so a formally empty shell has one too.", "What a shell has below the lowest energy that is counted, as in the 2s bands of N, O and F, is left out, so its count can be short.", "Energies are from the valence-band top, and states are counted down to −12 eV. A shell may have gaps between its marks, so its centre is a mean and needn't be a level. Weight in a distant band can pull a mark far out, and the centre too.", "The U lowers the filled states of the shell that it acts on and raises the empty ones, so these figures depend on its size.", "The shares of the highest filled and the lowest empty state are means over any states that are degenerate with them. Those within 0.3 eV can differ, since a flatter band nearby can outweigh that state.", "The rest of the states lies in shells that aren't named, such as most elements' outer s, or in no orbital, as between the atoms. Most metals' empty p shells aren't projected on, so their neighbours' counts and shares take in part of that weight.", "The remaining notes are on the crystal's structure and ground state.", "In our tests on five chlorides and bromides, the gap in r²SCAN with a U was up to 1.5 eV too narrow. We have tested no fluoride, whose gap may be several eV too narrow.", "r²SCAN+U can choose the wrong magnetic order, or give one to a crystal that really has none."], "structure": {"cell": {"a": 8.132}, "sites": [["Li", "24d", 0, 0.25, 0.25], ["Ni", "4a", 0, 0, 0], ["F", "8c", 0.25, 0.25, 0.25], ["F", "24e", 0.2423, 0, 0]], "relaxed_in": "r²SCAN+U (U = 2.4 eV on Ni)", "starting_structure": "a calculated one from the Alexandria database"}, "values": {"filled_shells": {"Ni 3d": {"electrons_per_atom": 8.2, "centre_eV": -1.63, "lower_mark_eV": -4.8, "upper_mark_eV": -0.2}, "F 2p": {"electrons_per_atom": 5.8, "centre_eV": -2.99, "lower_mark_eV": -4.4, "upper_mark_eV": -1.8}}, "shares_within_0.3_eV_of_the_valence_band_top_percent": {"Ni 3d": 61, "F 2p": 39, "the rest": 1}, "shares_within_0.3_eV_of_the_conduction_band_bottom_percent": {"Ni 3d": 87, "F 2p": 11, "the rest": 2}, "shares_of_the_highest_filled_state_percent": {"F 2p": 59, "Ni 3d": 41, "the rest": 1}, "shares_of_the_lowest_empty_state_percent": {"Ni 3d": 87, "F 2p": 9, "the rest": 3}}, "ground_state": {"method": "r²SCAN+U", "program": "our DFT code", "energy_above_hull_meV_per_atom": 30, "magnetic_order": "antiferromagnetic"}, "run_times": {"this_property": ["Our DFT code, r²SCAN+U single point with density of states (30 atoms, 75 k-points, 700-point k-mesh for the density of states, spin-polarised): 41 s on 16 vCPUs (AMD EPYC)."]}}